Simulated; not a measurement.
{"formula": "ScHfAs2", "space_group": "I4_1/amd", "property": "Bader charges", "method": {"name": "r²SCAN, with Bader's analysis of the density", "program": "our DFT code", "known_error": "In our tests on over 100 crystals, our DFT code's and VASP's mean charges of an element differed by 0.01 e in the median, and by about 0.3 e at most, in perchlorates, where our DFT code's match a calculation with all the electrons."}, "notes": ["A Bader charge is not an oxidation state: in a salt it's usually smaller, and in an alloy it also counts how the atoms share the space.", "Our own script averages the atoms' charges, and gives any maximum of the density on a bond between two like atoms of a non-metal or metalloid to those atoms.", "Electrons between the atoms, as in an electride, count as an atom's unless the density has a maximum there.", "The values leave out spin–orbit coupling."], "structure": {"origin_choice": 2, "cell": {"a": 5.418, "c": 10.882}, "sites": [["Sc", "4a", 0, 0.75, 0.125], ["Hf", "4b", 0, 0.25, 0.375], ["As", "8e", 0, 0.25, 0.1252]], "relaxed_in": "r²SCAN", "starting_structure": "a calculated one from the Alexandria database"}, "values": {"mean_charges_e": {"Sc": 1.63, "Hf": 1.79, "As": -1.71}, "mean_basin_volumes_Å3": {"Sc": 10.9, "Hf": 14.2, "As": 27.3}}, "ground_state": {"method": "r²SCAN", "program": "our DFT code", "energy_above_hull_meV_per_atom": 14, "magnetic_order": "none"}, "run_times": {"this_property": ["Our DFT code, r²SCAN single point with Bader charges (8 atoms, 600 k-points): 19 s on 4 vCPUs (AMD EPYC)."]}}